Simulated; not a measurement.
{"material": "Au₃In on SiGe(001)", "family": "metallic compounds on silicon and germanium", "design": {"semiconductor": "SiGe", "face": "(001)", "contact": "Au3In"}, "name": "Au₃In on SiGe(001)", "semiconductor": "SiGe", "semiconductor_face": "(001)", "contact": "Au3In", "contact_structure": "relaxed from COD 1510500", "contact_space_group": "Pmmn", "spin": "none, so any magnetic order is left out", "terminating_element": null, "segregated_element": null, "method": "Periodic cells of alternating semiconductor and contact, each with two interfaces and its own orientation of the contact, which takes the strain. The learned potential PET-MAD chose each cell's endings and arrangement. Our DFT code then relaxed all but the semiconductor's middle in r²SCAN (PAW, 480 eV). A barrier joins r²SCAN's Fermi level to the bulk's HSE06 band edges through the electrostatic potential in that middle, with spin–orbit coupling in the valence edge. It and the interface energy are means of the cell's two interfaces. The interface energy is against the bulk semiconductor and the strained contact, whose strain energy is the learned potential's, at the chemical potentials given, which are in the middle of any range that is left free, and against the pure element for any added atoms. That with no reservoir has each cell at the potentials that favour it least, of those that the two crystals allow. A relaxation has settled once its forces are under 0.12 eV/Å and the next step promises under 0.03 eV, or once they are under 0.35 eV/Å and two steps have gained under 0.03 eV.", "check_against_measurements": {"summary": "This method failed its comparison with measurements on such contacts. Against published barriers of 12 compound contacts on Si and Ge, half of them sputtered nitrides and most with one reading, it was 0.30 eV off (root mean square). The difference between two contacts was 0.36 eV off, which is worse than the 0.26 eV of predicting none, and had the right sign in only 7 of 18 pairs that differ by 0.2 eV or more. Three of the nitrides, including the worst miss, had an amorphous layer at the interface, which the calculation lacks, but it fails without them too. SiGe and interface energies are unchecked. So these values are this method's, and aren't known to be a real contact's.", "properties": {}}, "notes": ["with one cell, the barrier is that of the arrangement found, and another search could give a different one", "every interface is clean and at 0 K; the search lets the outer 3 to 4 Å of each crystal mix, which for a reactive metal can take up most or all of the contact, as that may be only 11 Å thick", "the search is short and can miss the lowest arrangement, and the barriers have no image lowering or band bending", "the k-mesh is shifted to leave out the zone's centre, so states at a band's very edge aren't sampled; a negative barrier means that the Fermi level lies in the band, and its size is rough", "VASP supplied the band edges' small steps from the k-mesh to the true extrema, and the spin–orbit shift", "SiGe is an ordered crystal, which stands for the alloy with equal parts"], "electron_barrier_eV": 0.84, "hole_barrier_eV": 0.2, "hse06_band_gap_eV": 1.03, "interface_energy_J_per_m2": 0.36, "interface_energy_with_no_reservoir_J_per_m2": 0.4, "values_are": "means over the cells", "cells_without_a_result": 0, "barrier_standard_error_eV": 0.14, "barrier_standard_error_is": "from the 0.14 eV by which such a contact's cells usually scatter", "chemical_potentials_against_the_elements_eV": {"Si": 0.01, "Ge": 0.01, "Au": -0.09, "In": -0.3}, "cells": [{"contact_face": "(011)", "contact_strains_percent": [0.8, -5.1], "area_angstrom2": 107.6, "formula": "Au58Ge63In18Si70", "electron_barrier_eV": 0.84, "hole_barrier_eV": 0.2, "interface_energy_J_per_m2": 0.36, "k_mesh": [4, 2, 1], "largest_force_eV_per_angstrom": 0.028, "relaxation_settled": true, "thickest_mixed_layer_angstrom": 0.0, "contact_atoms": 76, "contact_atoms_over_3.6_angstrom_from_the_semiconductors": 50, "structure_from_the_learned_potential": {"lattice_angstrom": [[3.921, 7.841, 0.0], [-11.762, 3.921, 0.0], [-1.455, -0.693, 40.612]], "species": ["Au", "Au", "Au", "Au", "Au", "Au", "In", "In", "In", "In", "In", "In", "Au", "Au", "Au", "Au", "Au", "Au", "Au", "Au", "Si", "Si", "Si", "Si", "Si", "Si", "Si", "Ge", "Ge", "Ge", "Ge", "Ge", "Ge", "Ge", "Si", "Si", "Si", "Si", "Si", "Si", "Si", "Ge", "Ge", "Ge", "Ge", "Ge", "Ge", "Ge", "Si", "Si", "Si", "Si", "Si", "Si", "Si", "Ge", "Ge", "Ge", "Ge", "Ge", "Ge", "Ge", "Si", "Si", "Si", "Si", "Si", "Si", "Si", "Ge", "Ge", "Ge", "Ge", "Ge", "Ge", "Ge", "Si", "Si", "Si", "Si", "Si", "Si", "Si", "Ge", "Ge", "Ge", "Ge", "Ge", "Ge", "Ge", "Si", "Si", "Si", "Si", "Si", "Si", "Si", "Ge", "Ge", "Ge", "Ge", "Ge", "Ge", "Ge", "Si", "Si", "Si", "Si", "Si", "Si", "Si", "Ge", "Ge", "Ge", "Ge", "Ge", "Ge", "Ge", "Si", "Si", "Si", "Si", "Si", "Si", "Si", "Ge", "Ge", "Ge", "Ge", "Ge", "Ge", "Ge", "Si", "Si", "Si", "Si", "Si", "Si", "Si", "Ge", "Ge", "Ge", "Ge", "Ge", "Ge", "Ge", "Si", "Si", "Si", "Si", "Si", "Si", "Si", "Au", "Au", "Au", "Au", "Au", "Au", "Au", "Au", "Au", "Au", "Au", "Au", "Au", "Au", "In", "In", "In", "In", "In", "Au", "Au", "Au", "In", "Au", "Au", "Au", "Au", "Au", "Au", "Au", "Au", "Au", "Au", "Au", "Au", "Au", "Au", "Au", "In", "In", "In", "In", "In", "In", "Au", "Au", "Au", "Au", "Au", "Au", "Au", "Au", "Au", "Au", "Au", "Au"], "cartesian_positions_angstrom": [[-5.62, 7.153, -16.683], [-2.663, 3.001, -15.906], [3.354, 7.176, -15.704], [-1.474, 6.804, -15.779], [1.489, 3.038, -16.102], [-7.871, 3.735, -14.994], [1.003, 5.674, -15.142], [-5.204, 1.918, -15.262], [-7.768, 6.512, -14.932], [-0.406, 1.844, -14.497], [-6.103, 9.731, -15.273], [-3.77, 5.377, -14.783], [-3.813, 8.283, -14.749], [1.917, 7.632, -13.252], [-9.981, 7.539, -13.291], [-5.804, 4.041, -13.227], [-1.873, 3.868, -13.249], [-9.967, 3.992, -13.22], [-5.972, 7.742, -13.112], [-1.67, 7.843, -13.126], [-3.811, 7.887, -11.96], [-3.857, 3.988, -11.847], [0.151, 7.825, -11.674], [-0.028, 3.917, -11.726], [-7.882, 3.93, -11.952], [-7.936, 11.79, -11.77], [-8.017, 7.785, -11.889], [-3.868, 2.018, -10.405], [-3.88, 5.95, -10.472], [-3.916, 9.823, -10.519], [-0.043, 1.961, -10.337], [0.03, 5.867, -10.316], [-7.89, 9.76, -10.464], [-7.877, 5.855, -10.468], [-1.966, 9.837, -9.081], [-1.972, 5.91, -9.006], [-1.974, 1.989, -8.946], [-5.879, 5.898, -9.102], [-5.882, 9.786, -9.107], [1.992, 5.86, -8.968], [-9.799, 5.85, -9.02], [-1.964, 7.886, -7.648], [-5.88, 3.947, -7.673], [-1.966, 3.958, -7.596], [1.958, 7.839, -7.602], [-5.879, 7.842, -7.678], [-9.802, 3.882, -7.653], [1.977, 3.888, -7.612], [0.009, -0.004, -6.239], [0.008, 3.924, -6.233], [-7.838, 3.919, -6.26], [-7.82, 7.838, -6.245], [-0.014, 7.845, -6.239], [-3.94, 3.926, -6.241], [-3.928, 7.847, -6.258], [0.0, 1.96, -4.852], [0.0, 5.881, -4.852], [-7.841, 5.881, -4.852], [-7.841, 9.802, -4.852], [-3.921, 1.96, -4.852], [-3.921, 5.881, -4.852], [-3.921, 9.802, -4.852], [-5.881, 9.802, -3.465], [-9.802, 5.881, -3.465], [-5.881, 1.96, -3.465], [-5.881, 5.881, -3.465], [1.96, 5.881, -3.465], [-1.96, 1.96, -3.465], [-1.96, 5.881, -3.465], [-9.802, 3.921, -2.079], [1.96, 3.921, -2.079], [-5.881, 3.921, -2.079], [-5.881, 7.841, -2.079], [1.96, 7.841, -2.079], [-1.96, 3.921, -2.079], [-1.96, 7.841, -2.079], [-3.921, 7.841, -0.693], [-7.841, 3.921, -0.693], [0.0, 7.841, -0.693], [-3.921, 3.921, -0.693], [-7.841, 7.841, -0.693], [0.0, 0.0, -0.693], [0.0, 3.921, -0.693], [-3.921, 9.802, 0.693], [-7.841, 5.881, 0.693], [-3.921, 1.96, 0.693], [-3.921, 5.881, 0.693], [-7.841, 9.802, 0.693], [0.0, 1.96, 0.693], [0.0, 5.881, 0.693], [-1.96, 5.881, 2.079], [-5.881, 1.96, 2.079], [1.96, 5.881, 2.079], [-1.96, 1.96, 2.079], [-5.881, 5.881, 2.079], [-5.881, 9.802, 2.079], [-9.802, 5.881, 2.079], [-1.96, 7.841, 3.465], [-5.881, 3.921, 3.465], [1.96, 7.841, 3.465], [-1.96, 3.921, 3.465], [-5.881, 7.841, 3.465], [-9.802, 3.921, 3.465], [1.96, 3.921, 3.465], [0.0, 3.921, 4.852], [0.0, 7.841, 4.852], [-7.841, 7.841, 4.852], [0.0, 0.0, 4.852], [-3.921, 3.921, 4.852], [-3.921, 7.841, 4.852], [-7.841, 3.921, 4.852], [-0.003, 5.88, 6.239], [-3.903, 1.959, 6.241], [-7.842, 9.804, 6.24], [0.001, 1.954, 6.251], [-3.929, 5.881, 6.247], [-3.922, 9.798, 6.237], [-7.848, 5.881, 6.247], [-5.872, 1.947, 7.608], [-5.884, 9.809, 7.631], [-1.961, 5.859, 7.631], [-1.952, 1.946, 7.657], [-9.807, 5.867, 7.652], [-5.893, 5.896, 7.642], [1.956, 5.894, 7.628], [-1.937, 7.828, 8.998], [-5.892, 7.869, 9.038], [1.947, 3.934, 9.006], [1.961, 7.826, 9.065], [-5.897, 3.905, 8.986], [-9.807, 3.9, 9.058], [-1.946, 3.908, 9.048], [-3.889, 7.866, 10.378], [-0.018, 7.804, 10.453], [-7.881, 7.881, 10.416], [-3.955, 3.904, 10.375], [-7.82, 3.885, 10.424], [-11.765, 3.885, 10.478], [0.027, 3.936, 10.449], [-3.923, 5.888, 11.708], [-7.934, 9.778, 11.917], [-3.944, 1.959, 11.781], [-7.818, 5.892, 11.732], [-0.017, 5.861, 11.906], [0.081, 1.96, 11.822], [-3.871, 9.77, 11.845], [-2.06, 5.791, 13.196], [-1.939, 2.06, 13.097], [-5.888, 9.632, 13.178], [-5.86, 6.038, 13.103], [1.869, 5.962, 13.434], [-9.688, 5.778, 13.209], [-5.823, 1.962, 13.346], [-2.311, 3.862, 14.608], [-9.569, 3.758, 14.506], [-5.827, 4.157, 14.52], [1.76, 8.088, 14.583], [-2.289, 7.715, 14.575], [-9.634, 7.748, 14.553], [-5.776, 7.801, 14.715], [-0.507, 9.788, 15.58], [-7.484, 2.196, 15.636], [1.328, 5.924, 16.157], [-8.057, 5.746, 15.744], [-6.188, 9.785, 16.728], [-3.76, 5.77, 16.05], [-1.32, 2.016, 16.65], [-1.094, 4.878, 16.961], [-10.546, 4.795, 16.876], [-3.715, 8.156, 17.549], [-6.285, 4.053, 17.488], [-8.652, 8.113, 17.389], [3.243, 7.03, 18.056], [-3.563, 3.43, 17.837], [-6.104, 6.842, 17.498], [0.39, 8.16, 17.61], [-8.38, 2.814, 18.986], [0.674, 3.034, 18.531], [-1.784, 6.808, 18.945], [0.891, 5.797, 19.189], [-5.574, 1.762, 19.118], [-8.428, 5.619, 18.846], [-6.779, 9.088, 19.481], [-1.616, 1.416, 19.57], [-4.343, 5.524, 19.541], [-10.648, 4.241, 20.054], [-1.604, 4.22, 19.933], [-4.044, 8.229, 20.423], [2.534, 3.925, 20.55], [0.046, 7.991, 20.969], [-6.468, 3.899, 20.812], [2.732, 6.823, 21.212], [-3.764, 2.916, 21.122], [-6.551, 6.648, 20.911], [0.088, 2.492, 21.65], [-2.43, 6.377, 21.848], [-4.983, 10.518, 21.946], [0.225, 5.303, 22.044], [-2.125, 9.335, 22.406], [-9.047, 5.419, 22.157], [-7.237, 8.958, 22.395], [-2.045, 0.976, 23.038], [-4.827, 4.919, 22.886], [-2.141, 3.862, 23.274], [-4.62, 7.909, 23.17], [0.558, -0.274, 23.608], [2.154, 3.986, 23.588], [-0.552, 7.454, 23.884], [-7.186, 3.656, 23.972]]}, "structure_relaxed_in_r2scan": {"lattice_angstrom": [[3.921, 7.841, 0.0], [-11.762, 3.921, 0.0], [-1.485, -0.579, 40.482]], "species": ["Au", "Au", "Au", "Au", "Au", "Au", "In", "In", "In", "In", "In", "In", "Au", "Au", "Au", "Au", "Au", "Au", "Au", "Au", "Si", "Si", "Si", "Si", "Si", "Si", "Si", "Ge", "Ge", "Ge", "Ge", "Ge", "Ge", "Ge", "Si", "Si", "Si", "Si", "Si", "Si", "Si", "Ge", "Ge", "Ge", "Ge", "Ge", "Ge", "Ge", "Si", "Si", "Si", "Si", "Si", "Si", "Si", "Ge", "Ge", "Ge", "Ge", "Ge", "Ge", "Ge", "Si", "Si", "Si", "Si", "Si", "Si", "Si", "Ge", "Ge", "Ge", "Ge", "Ge", "Ge", "Ge", "Si", "Si", "Si", "Si", "Si", "Si", "Si", "Ge", "Ge", "Ge", "Ge", "Ge", "Ge", "Ge", "Si", "Si", "Si", "Si", "Si", "Si", "Si", "Ge", "Ge", "Ge", "Ge", "Ge", "Ge", "Ge", "Si", "Si", "Si", "Si", "Si", "Si", "Si", "Ge", "Ge", "Ge", "Ge", "Ge", "Ge", "Ge", "Si", "Si", "Si", "Si", "Si", "Si", "Si", "Ge", "Ge", "Ge", "Ge", "Ge", "Ge", "Ge", "Si", "Si", "Si", "Si", "Si", "Si", "Si", "Ge", "Ge", "Ge", "Ge", "Ge", "Ge", "Ge", "Si", "Si", "Si", "Si", "Si", "Si", "Si", "Au", "Au", "Au", "Au", "Au", "Au", "Au", "Au", "Au", "Au", "Au", "Au", "Au", "Au", "In", "In", "In", "In", "In", "Au", "Au", "Au", "In", "Au", "Au", "Au", "Au", "Au", "Au", "Au", "Au", "Au", "Au", "Au", "Au", "Au", "Au", "Au", "In", "In", "In", "In", "In", "In", "Au", "Au", "Au", "Au", "Au", "Au", "Au", "Au", "Au", "Au", "Au", "Au"], "cartesian_positions_angstrom": [[-5.657, 7.144, -16.613], [-2.774, 2.87, -15.823], [3.412, 7.17, -15.605], [-1.43, 6.775, -15.708], [1.495, 3.024, -16.068], [-7.814, 3.635, -14.979], [1.046, 5.672, -15.091], [-5.29, 1.836, -15.24], [-7.784, 6.425, -14.948], [-0.439, 1.887, -14.498], [-6.065, 9.709, -15.278], [-3.721, 5.339, -14.729], [-3.866, 8.186, -14.666], [1.974, 7.644, -13.218], [-9.92, 7.509, -13.261], [-5.827, 4.082, -13.14], [-1.92, 3.804, -13.18], [-9.93, 3.943, -13.223], [-6.019, 7.69, -13.052], [-1.72, 7.803, -13.071], [-3.853, 7.88, -11.883], [-3.876, 3.997, -11.77], [0.154, 7.835, -11.686], [-0.005, 3.928, -11.729], [-7.906, 3.951, -11.875], [-7.874, 11.791, -11.745], [-8.012, 7.784, -11.785], [-3.873, 2.002, -10.399], [-3.899, 5.951, -10.421], [-3.934, 9.826, -10.493], [-0.016, 1.976, -10.346], [0.034, 5.88, -10.34], [-7.883, 9.776, -10.434], [-7.881, 5.856, -10.402], [-1.967, 9.826, -9.072], [-1.957, 5.904, -9.005], [-1.963, 1.992, -8.962], [-5.885, 5.892, -9.05], [-5.888, 9.788, -9.07], [1.98, 5.869, -8.966], [-9.808, 5.856, -8.984], [-1.959, 7.875, -7.646], [-5.88, 3.93, -7.656], [-1.96, 3.952, -7.6], [1.958, 7.847, -7.608], [-5.883, 7.842, -7.651], [-9.81, 3.886, -7.633], [1.972, 3.903, -7.603], [0.002, -0.003, -6.234], [0.005, 3.925, -6.229], [-7.839, 3.918, -6.253], [-7.827, 7.84, -6.235], [-0.008, 7.848, -6.238], [-3.932, 3.923, -6.24], [-3.922, 7.846, -6.253], [0.0, 1.96, -4.852], [0.0, 5.881, -4.852], [-7.841, 5.881, -4.852], [-7.841, 9.802, -4.852], [-3.921, 1.96, -4.852], [-3.921, 5.881, -4.852], [-3.921, 9.802, -4.852], [-5.881, 9.802, -3.465], [-9.802, 5.881, -3.465], [-5.881, 1.96, -3.465], [-5.881, 5.881, -3.465], [1.96, 5.881, -3.465], [-1.96, 1.96, -3.465], [-1.96, 5.881, -3.465], [-9.802, 3.921, -2.079], [1.96, 3.921, -2.079], [-5.881, 3.921, -2.079], [-5.881, 7.841, -2.079], [1.96, 7.841, -2.079], [-1.96, 3.921, -2.079], [-1.96, 7.841, -2.079], [-3.921, 7.841, -0.693], [-7.841, 3.921, -0.693], [0.0, 7.841, -0.693], [-3.921, 3.921, -0.693], [-7.841, 7.841, -0.693], [0.0, 0.0, -0.693], [0.0, 3.921, -0.693], [-3.921, 9.802, 0.693], [-7.841, 5.881, 0.693], [-3.921, 1.96, 0.693], [-3.921, 5.881, 0.693], [-7.841, 9.802, 0.693], [0.0, 1.96, 0.693], [0.0, 5.881, 0.693], [-1.96, 5.881, 2.079], [-5.881, 1.96, 2.079], [1.96, 5.881, 2.079], [-1.96, 1.96, 2.079], [-5.881, 5.881, 2.079], [-5.881, 9.802, 2.079], [-9.802, 5.881, 2.079], [-1.96, 7.841, 3.465], [-5.881, 3.921, 3.465], [1.96, 7.841, 3.465], [-1.96, 3.921, 3.465], [-5.881, 7.841, 3.465], [-9.802, 3.921, 3.465], [1.96, 3.921, 3.465], [0.0, 3.921, 4.852], [0.0, 7.841, 4.852], [-7.841, 7.841, 4.852], [0.0, 0.0, 4.852], [-3.921, 3.921, 4.852], [-3.921, 7.841, 4.852], [-7.841, 3.921, 4.852], [0.004, 5.881, 6.239], [-3.9, 1.96, 6.239], [-7.837, 9.805, 6.24], [0.004, 1.954, 6.249], [-3.921, 5.882, 6.247], [-3.916, 9.8, 6.237], [-7.845, 5.882, 6.25], [-5.864, 1.952, 7.606], [-5.875, 9.812, 7.628], [-1.952, 5.869, 7.63], [-1.949, 1.95, 7.651], [-9.804, 5.871, 7.652], [-5.884, 5.9, 7.641], [1.965, 5.888, 7.63], [-1.928, 7.838, 8.997], [-5.879, 7.876, 9.036], [1.952, 3.932, 9.01], [1.972, 7.829, 9.053], [-5.882, 3.909, 8.983], [-9.796, 3.903, 9.056], [-1.942, 3.914, 9.038], [-3.876, 7.875, 10.375], [-0.001, 7.809, 10.436], [-7.867, 7.879, 10.405], [-3.94, 3.911, 10.371], [-7.802, 3.905, 10.413], [-11.755, 3.898, 10.464], [0.024, 3.933, 10.44], [-3.917, 5.896, 11.702], [-7.932, 9.782, 11.891], [-3.901, 1.96, 11.774], [-7.794, 5.901, 11.738], [-0.015, 5.87, 11.886], [0.081, 1.965, 11.818], [-3.864, 9.795, 11.84], [-2.051, 5.82, 13.163], [-1.913, 2.03, 13.106], [-5.891, 9.697, 13.141], [-5.837, 6.031, 13.097], [1.878, 5.918, 13.377], [-9.683, 5.815, 13.168], [-5.789, 1.97, 13.289], [-2.262, 3.884, 14.556], [-9.624, 3.804, 14.479], [-5.801, 4.146, 14.511], [1.724, 8.031, 14.558], [-2.35, 7.756, 14.525], [-9.582, 7.756, 14.561], [-5.676, 7.855, 14.644], [-0.531, 9.748, 15.551], [-7.497, 2.296, 15.694], [1.329, 5.923, 16.221], [-8.069, 5.693, 15.784], [-6.175, 9.814, 16.662], [-3.756, 5.775, 16.028], [-1.344, 2.03, 16.552], [-1.142, 4.892, 16.933], [-10.597, 4.757, 16.906], [-3.638, 8.154, 17.514], [-6.312, 4.104, 17.54], [-8.654, 8.054, 17.351], [3.293, 6.925, 18.117], [-3.598, 3.394, 17.745], [-6.085, 6.894, 17.372], [0.399, 8.161, 17.608], [-8.336, 2.792, 19.018], [0.627, 3.062, 18.435], [-1.787, 6.772, 18.966], [0.852, 5.778, 19.166], [-5.549, 1.73, 19.104], [-8.575, 5.571, 18.861], [-6.704, 8.985, 19.36], [-1.529, 1.37, 19.475], [-4.365, 5.52, 19.401], [-10.652, 4.07, 20.169], [-1.715, 4.14, 19.861], [-4.065, 8.189, 20.379], [2.543, 3.927, 20.462], [0.103, 8.024, 20.873], [-6.415, 3.917, 20.74], [2.635, 6.798, 21.249], [-3.796, 2.906, 21.19], [-6.586, 6.631, 20.866], [0.11, 2.495, 21.534], [-2.459, 6.358, 21.819], [-4.922, 10.506, 21.976], [0.136, 5.27, 21.922], [-2.174, 9.323, 22.342], [-9.088, 5.438, 22.172], [-7.233, 9.001, 22.249], [-2.027, 1.074, 22.968], [-4.851, 5.034, 22.806], [-2.225, 3.902, 23.317], [-4.667, 7.915, 23.11], [0.565, -0.209, 23.492], [2.116, 4.104, 23.506], [-0.502, 7.48, 23.695], [-7.135, 3.762, 23.92]]}}], "run_times": ["structure search with the learned potential PET-MAD (209 atoms): 1,234 s on 16 vCPUs (AMD EPYC).", "r²SCAN relaxation in our DFT code (209 atoms): 295 s on 60 vCPUs (AMD EPYC).", "r²SCAN single point in our DFT code (209 atoms): 443 s on 60 vCPUs (AMD EPYC)."]}